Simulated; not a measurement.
{"material": "amorphous Si₇₇B₂₃ oxide", "family": "silicate glasses and oxynitrides", "design": {"base": "Si", "second": "B", "second_percent": 23, "third": null, "third_percent": 0, "fourth": null, "fourth_percent": 0, "nitrogen": 0}, "nominal_atomic_percent": {"B": 7.97, "O": 65.34, "Si": 26.69}, "method": "One cell of this glass, which learned potentials quenched from the melt and DFT then relaxed. One cell's values scatter about the glass's. Springs kept the hot anions from pairing. So fast a quench leaves more disorder than a real glass has, and the composition may really crystallise or unmix. VASP then calculated the cells in r²SCAN+rVV10 at one k-point, without spin. A cell counts as relaxed if no force is over 0.15 eV/Å. A learned potential proposes how the ions follow a strain or a field, and directions in which it slides are pinned. That can leave one cell's modulus a fifth too high. The moduli are Voigt's averages, an upper bound. Neighbours are counted within 1.32 times the cation's usual distance to its three nearest anions, and their means are over the cations. The mean bond length averages each kind of bond's median. The formation energy is from the elements' crystals and molecules, whose runs had their own cutoff and k-meshes, with no correction. The electrons' responses are plain r²SCAN's. The spectrum is of independent electrons on a finer mesh, with the empty bands raised by HSE06's shift. Tauc's line is fitted where α is 30,000 to 200,000 per cm, and no gap is given where it ends well below the cells' lowest transitions. The index is at 633 nm, from ε∞ in a finite field, with that spectrum's dispersion.", "check_against_measurements": {"summary": "Against measurements on dense films and bulk glasses of oxides and oxynitrides, this method's mean error, and its root-mean-square error in a change, were: density 1% low and 5% (45 cases); Young's modulus 18% low and 21% (29 cases); index 1% high and 3% (34 cases); dielectric constant κ 3% low and 37% (76 cases); Tauc gap 13% low and 23% (31 cases, and 1 with no value). Over amorphous materials of all sorts, they were 1% high and 2% for 50 bond lengths, and 1% high and 13% for 53 coordination numbers. No formation energy or thermal conductivity was compared.", "properties": {"density": {"bar": "met", "least_change_taken_as_resolved": "12%"}, "Young's modulus": {"bar": "missed, with an error in a change of 21% (23% among films), against a bar of 11% and 64% for predicting no change", "least_change_taken_as_resolved": "26%"}, "refractive index": {"bar": "missed, with an error in a change of 4.1% among films, against a bar of 3.5% and 19% for predicting no change", "least_change_taken_as_resolved": "7%"}, "dielectric constant κ": {"bar": "missed, with an error in a change of 37% (45% among films), against a bar of 15% and 90% for predicting no change", "least_change_taken_as_resolved": "57%"}, "Tauc gap": {"bar": "missed, with an error in a change of 23%, against a bar of 9% and 39% for predicting no change", "least_change_taken_as_resolved": "26%"}, "mean bond length": {"bar": "missed, with an error in a change of 2.7% among films, against a bar of 2% and 22% for predicting no change", "least_change_taken_as_resolved": "4%"}, "mean coordination number": {"bar": "missed, with an error in a change of 13% (15% among films), against a bar of 10% and 69% for predicting no change", "least_change_taken_as_resolved": "17%"}}}, "caution": "Some of these results are doubtful; see the notes after them.", "atoms_in_the_cell": {"B": 8, "O": 64, "Si": 26}, "density_g_per_cm3": 2.079, "youngs_modulus_gpa": 50.037, "mean_coordination": 3.765, "mean_bond_length_angstrom": 1.576, "formation_energy_ev_per_atom": -2.853, "bulk_modulus_gpa": 24.708, "shear_modulus_gpa": 21.522, "failures": [], "structure_from_the_learned_potential": {"cubic_cell_side_angstrom": 11.398, "positions_angstrom": {"B": [[10.675, 3.994, 5.744], [5.284, 1.24, 1.704], [3.61, 3.808, 6.697], [9.894, 10.715, 9.156], [0.103, 9.108, 2.076], [6.7, 9.433, 5.52], [1.637, 0.924, 3.256], [4.073, 1.485, 6.023]], "O": [[7.748, 2.534, 10.428], [10.562, 9.883, 10.004], [9.745, 7.567, 4.106], [7.156, 6.394, 7.237], [0.416, 0.459, 11.121], [5.153, 0.831, 5.538], [4.703, 6.088, 1.293], [0.591, 7.591, 5.353], [0.002, 3.794, 6.901], [10.234, 10.766, 5.38], [7.362, 8.251, 5.332], [3.373, 3.984, 1.608], [9.978, 10.418, 7.837], [3.489, 9.754, 7.565], [5.828, 3.843, 0.474], [9.505, 7.028, 6.495], [5.701, 0.967, 2.979], [11.224, 1.183, 7.092], [0.697, 0.689, 4.204], [9.254, 0.448, 9.636], [9.499, 10.664, 0.824], [3.975, 1.506, 1.368], [4.866, 5.715, 4.01], [3.455, 3.568, 8.038], [5.214, 2.573, 9.748], [5.573, 4.961, 8.609], [7.727, 9.249, 10.816], [7.959, 5.673, 4.791], [6.878, 5.358, 2.462], [1.115, 10.377, 6.723], [3.454, 5.064, 6.212], [5.924, 7.813, 2.78], [9.669, 1.027, 3.403], [0.545, 9.606, 0.886], [7.566, 1.593, 4.799], [3.991, 2.836, 5.833], [10.96, 9.982, 3.013], [6.802, 10.452, 4.593], [3.788, 4.7, 10.492], [0.739, 2.415, 9.191], [4.844, 7.463, 7.801], [10.764, 5.201, 5.094], [5.93, 9.626, 6.626], [8.478, 3.468, 3.217], [11.309, 7.741, 2.129], [1.863, 2.189, 2.83], [6.99, 10.04, 1.79], [4.393, 9.845, 2.563], [6.498, 7.152, 9.776], [10.319, 2.504, 11.032], [9.615, 2.771, 8.532], [6.18, 1.275, 0.657], [9.416, 5.748, 2.409], [5.341, 8.693, 0.318], [1.689, 2.596, 0.24], [8.811, 8.213, 1.614], [3.307, 7.533, 5.322], [3.049, 0.826, 6.638], [2.189, 5.98, 3.93], [9.89, 2.948, 5.296], [5.569, 9.536, 9.217], [3.184, 10.269, 4.973], [2.307, 11.271, 2.699], [2.058, 8.689, 3.292]], "Si": [[2.693, 10.64, 6.48], [9.187, 2.057, 9.929], [10.945, 10.54, 0.035], [6.017, 6.484, 8.365], [1.912, 7.527, 4.43], [6.251, 2.525, 11.015], [4.425, 4.67, 0.59], [11.114, 2.552, 7.916], [7.965, 6.865, 5.933], [2.72, 2.526, 1.494], [0.466, 2.034, 10.757], [8.916, 2.256, 4.186], [10.567, 6.818, 5.294], [10.703, 11.283, 3.933], [9.796, 7.31, 2.517], [4.48, 3.94, 9.222], [5.575, 6.252, 2.651], [6.275, 8.653, 10.38], [3.549, 5.954, 4.886], [5.647, 9.113, 1.862], [4.938, 9.089, 7.779], [6.321, 0.613, 4.446], [8.218, 5.057, 3.284], [3.025, 10.008, 3.394], [11.021, 11.023, 6.766], [8.287, 9.584, 0.913]]}}, "structure_relaxed_by_dft": {"cubic_cell_side_angstrom": 11.371, "positions_angstrom": {"B": [[10.664, 3.975, 5.715], [5.269, 1.247, 1.715], [3.588, 3.803, 6.674], [9.863, 10.686, 9.148], [0.136, 9.07, 2.082], [6.681, 9.396, 5.503], [1.618, 0.941, 3.261], [4.049, 1.473, 6.012]], "O": [[7.721, 2.539, 10.392], [10.553, 9.854, 9.985], [9.718, 7.547, 4.083], [7.134, 6.366, 7.218], [0.43, 0.464, 11.103], [5.138, 0.82, 5.547], [4.692, 6.103, 1.282], [0.594, 7.583, 5.315], [0.018, 3.775, 6.873], [10.182, 10.738, 5.366], [7.343, 8.215, 5.308], [3.37, 4.001, 1.635], [9.931, 10.393, 7.824], [3.471, 9.72, 7.546], [5.805, 3.845, 0.469], [9.487, 7.012, 6.476], [5.681, 0.975, 2.991], [11.211, 1.167, 7.079], [0.675, 0.69, 4.203], [9.225, 0.442, 9.637], [9.504, 10.64, 0.836], [3.963, 1.524, 1.38], [4.87, 5.696, 3.994], [3.434, 3.563, 8.016], [5.176, 2.556, 9.733], [5.559, 4.94, 8.606], [7.72, 9.251, 10.785], [7.944, 5.641, 4.775], [6.878, 5.373, 2.427], [1.09, 10.323, 6.694], [3.443, 5.062, 6.189], [5.909, 7.817, 2.796], [9.633, 1.009, 3.372], [0.573, 9.579, 0.895], [7.554, 1.577, 4.811], [3.955, 2.824, 5.809], [10.952, 9.937, 3.019], [6.774, 10.415, 4.575], [3.756, 4.691, 10.472], [0.748, 2.412, 9.174], [4.824, 7.435, 7.796], [10.749, 5.189, 5.072], [5.917, 9.587, 6.615], [8.43, 3.442, 3.2], [11.301, 7.699, 2.123], [1.855, 2.212, 2.852], [6.999, 10.031, 1.802], [4.388, 9.851, 2.551], [6.492, 7.139, 9.762], [10.295, 2.503, 11.013], [9.599, 2.756, 8.506], [6.168, 1.277, 0.665], [9.414, 5.712, 2.397], [5.344, 8.687, 0.329], [1.685, 2.605, 0.26], [8.8, 8.183, 1.593], [3.312, 7.527, 5.276], [3.02, 0.815, 6.628], [2.186, 5.962, 3.895], [9.877, 2.934, 5.262], [5.553, 9.522, 9.198], [3.16, 10.245, 4.954], [2.288, 11.265, 2.692], [2.052, 8.676, 3.248]], "Si": [[2.667, 10.602, 6.464], [9.162, 2.055, 9.909], [10.947, 10.512, 0.041], [6.004, 6.461, 8.355], [1.912, 7.513, 4.389], [6.229, 2.522, 10.988], [4.404, 4.679, 0.593], [11.1, 2.54, 7.896], [7.946, 6.837, 5.915], [2.712, 2.545, 1.513], [0.472, 2.039, 10.741], [8.891, 2.237, 4.168], [10.546, 6.801, 5.272], [10.664, 11.242, 3.919], [9.783, 7.278, 2.495], [4.451, 3.928, 9.206], [5.57, 6.255, 2.638], [6.269, 8.645, 10.358], [3.544, 5.939, 4.857], [5.65, 9.114, 1.87], [4.921, 9.063, 7.765], [6.302, 0.606, 4.451], [8.202, 5.035, 3.262], [3.014, 10.0, 3.372], [10.975, 10.985, 6.75], [8.285, 9.569, 0.912]]}}, "notes_on_the_results": {"known_limit": "Over the 6 cells of amorphous Si₇₇B₂₃ oxide, 3 of the 48 B atoms have only two neighbours. The learned potential's fast quench often leaves such atoms, so boron's coordination here, and the properties that depend on it, needn't be a real glass's."}, "run_times": ["melt and quench on the learned potential PET-MAD-S 1.6 (with VASP's single points, to correct its pressure), 5 runs (101 atoms): 4,156 to 7,493 s each on 4 vCPUs (AMD EPYC, Intel Xeon).", "r²SCAN+rVV10 relaxation in VASP, 6 runs (98 to 101 atoms): 208 to 460 s each on 16 vCPUs (AMD EPYC, Intel Xeon).", "r²SCAN response to a field in VASP, 4 runs (101 atoms): 721 to 2,018 s each on 16 vCPUs (AMD EPYC, Intel Xeon).", "r²SCAN response to a field in VASP (again, by damped steps, as the Born charges had missed their sum rule), 3 runs (101 atoms): 1,716 to 2,259 s each on 16 vCPUs (AMD EPYC).", "r²SCAN+rVV10 force constants in VASP, 4 runs (101 atoms): 496 to 609 s each on 16 vCPUs (AMD EPYC).", "r²SCAN+rVV10 elastic constants in VASP, 6 runs (98 to 101 atoms): 674 to 1,132 s each on 16 vCPUs (AMD EPYC, Intel Xeon).", "HSE06 levels in VASP, 4 runs (101 atoms): 117 to 190 s each on 16 vCPUs (AMD EPYC, Intel Xeon).", "r²SCAN optical spectrum in VASP, 4 runs (101 atoms): 394 to 609 s each on 16 vCPUs (AMD EPYC).", "melt and quench on the learned potential PET-MAD-S 1.6 (98 atoms): 6,412 s on 4 vCPUs (AMD EPYC)."]}